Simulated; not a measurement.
{"formula": "Nb3V8Pt", "space_group": "R3m", "property": "optical response and colour of a metal", "method": {"name": "r²SCAN", "program": "dft", "known_error": "In our tests on 21 metals, its reflectance near 633 nm missed the measured one by 4 percentage points in the median, but by 19 to 28 in copper, TiN and AuAl₂, and in an earlier test by 38 in VN."}, "notes": ["The spectrum is that of independent particles, without local fields or spin–orbit coupling. The free electrons' damping isn't calculated, but taken as 0.1 eV. The transitions between bands are smeared by 0.1 eV, and their lifetimes, which would smooth peaks and dips, are left out.", "A reflectance is a flat surface's at normal incidence, and the colour is that of its mirror reflection in daylight. They and ε are means over polarisations. The film is free-standing and has that mean ε, and the sunlight is AM1.5G. The sphere is far smaller than the wavelength, and a value for a range is a mean over photon energy.", "The lowest plasmon is taken as the first energy at which ε₁ rises through zero with an ε₂ under 2, or under 5 if that zero is sharp. The strongest peak of energy loss can lie far higher. Over 8 eV ε₁ often grazes zero, so the plasmon can be many eV wide, and another zero could have counted. Its energy hasn't been tested against measurement."], "values": {"unscreened_plasma_energy_of_free_electrons_eV": 3.04, "least_unscreened_plasma_energy_over_polarisations_eV": 2.79, "polarisation_of_plasmon_and_onset": "across c", "lowest_plasmon_eV": 11.01, "interband_onset_eV": null, "reflectance_percent": {"450 nm": 57, "550 nm": 62, "633 nm": 63, "650 nm": 62}, "permittivity_at_633_nm": {"ε1": -0.95, "ε2": 34}, "interband_ε2": {"0.5 eV": 79, "0.75 eV": 62, "1 eV": 54, "1.25 eV": 52, "1.5 eV": 40, "2 eV": 34, "3 eV": 19, "5 eV": 13}, "plasmonic_quality_−ε1/ε2_at_633_nm": 0.03, "colour_CIELAB": {"L*": 83, "a*": -1, "b*": 4, "C*": 5}, "sunlight_absorbed_by_an_opaque_piece_percent": 37, "daylight_through_a_10_nm_film_percent": 14, "width_of_hyperbolic_range_eV": 0.0, "absorption_of_a_small_sphere_in_water_um2_per_um3": {"400 to 700 nm": 11, "700 to 1350 nm": 3.2}, "mean_interband_ε2_from_800_to_2500_nm": 56}, "structure": {"cell": {"a": 5.021, "c": 24.265}, "sites": [["Nb", "3a", 0, 0, 0], ["Nb", "3a", 0, 0, 0.1242], ["Nb", "3a", 0, 0, 0.4987], ["V", "3a", 0, 0, 0.312], ["V", "3a", 0, 0, 0.8127], ["V", "9b", 0.1657, 0.8343, 0.3939], ["V", "9b", 0.1667, 0.8333, 0.8966], ["Pt", "3a", 0, 0, 0.623]], "relaxed_in": "r²SCAN", "starting_structure": "a calculated one from the Alexandria database"}, "ground_state": {"method": "r²SCAN", "program": "dft", "energy_above_hull_meV_per_atom": 92, "magnetic_order": "none"}, "notes_on_the_results": {"notes": ["The free electrons' plasma energy is 3.04 eV (3.2 across c and 2.8 along c). The plasmon is given for light polarised across c, where the crystal conducts best. That polarisation's ε₁ first rises through zero at 0.68 eV, but with an ε₂ of 61 that is too damped to count as a plasmon. The lowest zero that is sharp, or has little loss, is the plasmon at 11.01 eV.", "For light polarised across c, the ε₂ of the transitions between bands is already over 1 at 0.3 eV, the lowest energy that is looked at, so no onset is given. A clear window, in which it stays under 1 just above the plasmon, is looked for only where the plasmon lies under 5 eV.", "The absorption of a small sphere of it in water has no strong, clear peak between 0.5 and 5 eV, but rises to 32 μm² per μm³ by 5 eV. The sphere's plasmon needs ε₁ near −3.5 and a small ε₂.", "From 1.15 eV to 1.59 eV, ε₁ is negative for one polarisation and positive for another, and that is the widest of several such stretches. But to count as hyperbolic it has to be larger in size than ε₂ in both, and no such range is 0.05 eV wide. Within that stretch it comes nearest at 1.27 eV, where ε is 5.6 + 51i across c and −5.5 + 52i along c."]}, "run_times": {"this_property": ["r²SCAN single point with independent-particle optics (12 atoms, 392 k-points, 197 bands, k·p interpolation between the k-points): 4.2 min on 4 vCPUs (Intel Xeon)."]}}